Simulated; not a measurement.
{"formula": "Hg3CdTe4", "space_group": "P-43m", "property": "vacancy", "of": {"defect": "Cd vacancy", "charge": 0}, "method": {"name": "r²SCAN+rVV10 supercell, relaxed in a fixed cell", "program": "dft", "known_error": "In 25 pure metals the vacancy's energy was 0.3 eV from the measured one on average and up to 1.1 eV off; no alloy or metallic compound was checked, and of magnetic compounds only two oxides, whose O vacancies were 0.3 and 0.9 eV too high."}, "notes": ["The values leave out spin–orbit coupling."], "caution": "The crystal's structure or ground state is in some doubt; see the notes after the results.", "structure": {"cell": {"a": 6.525}, "sites": [["Hg", "3c", 0, 0.5, 0.5], ["Cd", "1a", 0, 0, 0], ["Te", "4e", 0.2496, 0.2496, 0.2496]], "relaxed_in": "r²SCAN+rVV10", "starting_structure": "a calculated one from the Materials Project"}, "values": {"formation_energy_with_its_atom_put_in_its_element_eV": null, "element_as": null, "change_of_net_moment_muB": null}, "ground_state": {"method": "r²SCAN+rVV10", "program": "dft", "energy_above_hull_meV_per_atom": 4, "magnetic_order": "none"}, "notes_on_the_results": {"notes": ["Its energy isn't settled. The electrons or holes that it frees crowd the bands of so small a supercell, which can make its energy far too high. In a supercell of 48 atoms that repeats every 11.3 Å, the calculation gave 2.09 eV for the vacancy, against hcp Cd (space group P6_3/mmc). A lone vacancy's energy in this crystal may be very different, so nothing here counts as a value. A learned potential (PET-OMat) gave DFT its first guess.", "The remaining notes are on the crystal's structure and ground state.", "The ground state's bands, in r²SCAN+rVV10, touch or overlap only slightly, and that functional can close a real gap."]}, "run_times": {"this_property": ["The learned potential PET-OMat, relaxations of a supercell with a vacancy (47 atoms, 1 defect position): 19 s on 16 vCPUs (Intel Xeon).", "r²SCAN+rVV10 relaxation in a fixed cell (47 atoms, 12 k-points, 4 steps): 43 s on 16 vCPUs (AMD EPYC).", "r²SCAN+rVV10 relaxation in a fixed cell, 2 runs (12 k-points): 6 s (48 atoms, 5 steps) and 6 s (47 atoms, 6 steps) on one H100 GPU.", "r²SCAN+rVV10 single point (8 atoms, 576 k-points): 4 s on one H100 GPU.", "r²SCAN+rVV10 single point, 2 runs: 25 s (8 atoms, 72 k-points) and 83 s (47 atoms, 12 k-points) on 4 vCPUs (Intel Xeon).", "r²SCAN+rVV10 single point (47 atoms, 96 k-points): 2.8 min on 16 vCPUs (AMD EPYC).", "Together these used 68 vCPU-minutes and 16 s of an H100.", "Its runs, timed or not, include those on the perfect crystal, but not any shared ones behind its element's energy."]}}